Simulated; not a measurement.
{"material": "HfO2 with Ce on 6.25% of the cation sites, with the dopants filling adjacent cation planes in turn, normal to the polar phase's c axis, stress-free", "series": ["HfO2 with 2 Ce on cation sites, in a cell of 32 formula units, stress-free: the dopants' arrangement changes", "HfO2 with 2 X on cation sites, in a cell of 32 formula units, with the dopants filling adjacent cation planes in turn, normal to the polar phase's c axis, stress-free: the element X changes", "HfO2 with n Ce on cation sites, in a cell of 32 formula units, with the dopants filling adjacent cation planes in turn, normal to the polar phase's c axis, stress-free: the number n changes"], "method": "Plane-wave PAW DFT in our DFT code, with static nuclei, in a neutral periodic cell of 32 formula units, Hf30Ce2O64. Structures were searched with the learned potential PET-MAD, which also proposed the steps, and relaxed on r²SCAN+rVV10's forces at the k-point (¼, ¼, ¼). Values in r²SCAN, PBEsol and LDA are each relaxed again in that functional, on its own lattice, and HSE06's are single points on the r²SCAN+rVV10 structures. Energies, gaps and charges are taken on four k-points that include Γ, after a search for lower electronic states, which also tries spin in the main method, and in the others if the gap is narrow. A gap is between the last filled and the first empty level there, a defect's included. The smooth cutoff is centred at 570 eV, or 510 eV in HSE06. The cell's edges are free and its angles held, but for the monoclinic phase's own. The polar phase's long axis is a, its polar and spacer layers alternate along b, and its polar axis is c. Space groups are those of the pure oxides. Each phase was tested for a plateau by relaxing its atoms further, towards 0.001 eV/Å, and then its cell if they moved, and any fall of over 0.5 meV per formula unit was kept. Coordinations are Hoppe's effective ones, with their weighted bond lengths. The search for the tetragonal phase leans against forms in which Hf and Zr lose their eighth bond, and of two searches for a sevenfold phase, one that keeps it whole is preferred to one that half collapses. Two cells' levels are lined up by the mean electrostatic potential at their O atoms. There is no vibrational, surface or interface energy.", "known_errors": ["The checks against measurements give mean differences, for r²SCAN+rVV10 unless another method is named. Our marks were set beforehand. A value's is in brackets, and changes between compositions or stresses have to be within 50% of their size, with 80% going the right way.", "The polar phase's lattice constants, against measured ones of HfO2 with Ce, Y or Zr and of ZrO2: 0.6% off on 16 values (mark 1%). This met our marks.", "The HSE06 gap, against a film of Hf0.5Zr0.5O2: 6% too high on 1 value (mark 10%). This met our marks.", "The tetragonal phase's energy over the monoclinic's at 0 K, against the heats of that change in hot HfO2 and ZrO2: 28% too high on 2 values (mark 30%); the change is 98% off. This missed our marks.", "Whether the dopants with which one lab found a high remanent polarisation (Y, La, Sr, Ba, Nd, Sm and Er) favour polar over monoclinic HfO2, at 6.25%, more than those with a low one (Al, Ga, In, Mg, Co and Ni): 42 of 42 pairs go the right way. This met our marks. The order within either group wasn't tested.", "Which way HfO2's phases move with more Y, Sr, Ba, Mg or Ce, against experiment: 5 of 6 go the right way. This met our marks. The wrong one is Mg's.", "Other dopants weren't checked, nor the effects of vacancies or strain.", "VASP's r²SCAN+rVV10 differs by 6% on 23 energies (of 36 meV per formula unit on average).", "In undoped crystals, on 33 energies (of 47 meV per formula unit on average), the differences from the RPA are 6% for r²SCAN+rVV10, 33% for r²SCAN, 13% for PBEsol, 35% for LDA and 50% for HSE06.", "A doped cell's stress-free phases are searched twice, the second time harder. So a lower form may remain.", "Another quasi-random arrangement of the dopants changed 84 energies between phases by 24% on average, and 28 meV per formula unit at most."], "energy_over_the_polar_phase_meV_per_formula_unit": {"monoclinic (P2₁/c)": {"r²SCAN+rVV10": -26.7, "r²SCAN": -44.4, "PBEsol": -44.1, "LDA": -31.4, "HSE06": -53.9, "methods_agree_on_the_sign": "yes"}, "antipolar orthorhombic (Pbca)": {"r²SCAN+rVV10": -16.6, "r²SCAN": -12.8, "PBEsol": -13.6, "LDA": -15.4, "HSE06": -10.1, "methods_agree_on_the_sign": "yes"}, "tetragonal (P4₂/nmc)": {"r²SCAN+rVV10": 64.2, "r²SCAN": 66.6, "PBEsol": 57.6, "LDA": 48.4, "HSE06": 61.8, "methods_agree_on_the_sign": "yes"}, "non-polar orthorhombic (Pbcn)": {"r²SCAN+rVV10": 64.3, "r²SCAN": 21.1, "PBEsol": 61.8, "LDA": 118.1, "HSE06": -1.9, "methods_agree_on_the_sign": "too close to tell"}}, "lowest_of_these": {"r²SCAN+rVV10": "monoclinic", "r²SCAN": "monoclinic", "PBEsol": "monoclinic", "LDA": "monoclinic", "HSE06": "monoclinic"}, "changes": {"from": "HfO2 with Ce on 6.25% of the cation sites, stress-free", "the polar phase's own energy, in meV per formula unit": {"r²SCAN+rVV10": 1.8, "r²SCAN": 1.8, "PBEsol": 1.5, "LDA": 1.6, "HSE06": 1.4, "methods_agree_on_the_sign": "too close to tell"}, "the monoclinic (P2₁/c) phase's energy over the polar phase's, in meV per formula unit": {"r²SCAN+rVV10": 1.0, "r²SCAN": 1.2, "PBEsol": 1.3, "LDA": 1.4, "HSE06": 2.2, "methods_agree_on_the_sign": "too close to tell"}, "the antipolar orthorhombic (Pbca) phase's energy over the polar phase's, in meV per formula unit": {"r²SCAN+rVV10": -1.7, "r²SCAN": -1.7, "PBEsol": -1.5, "LDA": -1.5, "HSE06": -1.0, "methods_agree_on_the_sign": "too close to tell"}, "the tetragonal (P4₂/nmc) phase's energy over the polar phase's, in meV per formula unit": {"r²SCAN+rVV10": -3.0, "r²SCAN": -3.1, "PBEsol": -2.6, "LDA": -2.4, "HSE06": -2.4, "methods_agree_on_the_sign": "yes"}, "the non-polar orthorhombic (Pbcn) phase's energy over the polar phase's, in meV per formula unit": {"r²SCAN+rVV10": -1.8, "r²SCAN": -1.7, "PBEsol": -1.5, "LDA": -1.8, "HSE06": -1.2, "methods_agree_on_the_sign": "too close to tell"}, "the polar phase's gap, in eV": {"r²SCAN+rVV10": 0.01, "r²SCAN": 0.01, "PBEsol": 0.01, "LDA": 0.01, "HSE06": 0.0, "methods_agree_on_the_sign": "too close to tell"}, "the polar phase's last filled and first empty levels, in eV": {"HSE06": [0.0, 0.01]}}, "phases": {"polar orthorhombic (Pca2₁)": {"search": "PET-MAD relaxed 51 starts, of which 51 kept this phase, and r²SCAN+rVV10 refined 2.", "r²SCAN+rVV10": {"a_b_c_A": [5.252, 5.048, 5.071], "volume_per_cation_site_A3": 33.61, "by_element": {"Ce": {"coordination": 6.7, "bond_A": 2.256, "bader_charge_e": 2.41}, "Hf": {"coordination": 6.8, "bond_A": 2.134, "bader_charge_e": 2.73}, "O": {"coordination": 3.4, "bond_A": 2.138, "bader_charge_e": -1.36}}, "mean_anion_shifts_from_fluorite_A": {"tetragonal_along_a": 0.348, "polar_along_c": 0.28, "antipolar_along_c": 0.282}, "rms_shift_from_the_pure_phase_A": 0.07}, "r²SCAN": {"a_b_c_A": [5.269, 5.06, 5.087]}, "PBEsol": {"a_b_c_A": [5.248, 5.047, 5.069]}, "LDA": {"a_b_c_A": [5.201, 5.008, 5.025]}, "gap_eV": {"r²SCAN+rVV10": 2.4, "r²SCAN": 2.35, "PBEsol": 2.11, "LDA": 2.17, "HSE06": 4.02}}, "monoclinic (P2₁/c)": {"search": "PET-MAD relaxed 51 starts, of which 51 kept this phase, and r²SCAN+rVV10 refined 2.", "r²SCAN+rVV10": {"a_b_c_A": [5.282, 5.117, 5.21], "angles_deg": [90.0, 90.0, 99.1], "volume_per_cation_site_A3": 34.76, "by_element": {"Ce": {"coordination": 6.8, "bond_A": 2.247, "bader_charge_e": 2.4}, "Hf": {"coordination": 6.7, "bond_A": 2.13, "bader_charge_e": 2.72}, "O": {"coordination": 3.4, "bond_A": 2.136, "bader_charge_e": -1.35}}}, "r²SCAN": {"a_b_c_A": [5.325, 5.143, 5.204], "angles_deg": [90.0, 90.0, 99.4]}, "PBEsol": {"a_b_c_A": [5.298, 5.125, 5.199], "angles_deg": [90.0, 90.0, 99.5]}, "LDA": {"a_b_c_A": [5.239, 5.077, 5.165], "angles_deg": [90.0, 90.0, 99.4]}, "gap_eV": {"r²SCAN+rVV10": 2.43, "r²SCAN": 2.38, "PBEsol": 2.14, "LDA": 2.2, "HSE06": 3.99}, "last_filled_and_first_empty_levels'_shifts_from_the_polar_phase_eV": {"HSE06": [0.01, -0.02]}}, "antipolar orthorhombic (Pbca)": {"search": "PET-MAD relaxed 51 starts, of which 51 kept this phase, and r²SCAN+rVV10 refined 2.", "r²SCAN+rVV10": {"a_b_c_A": [5.239, 5.024, 5.073], "volume_per_cation_site_A3": 33.38, "by_element": {"Ce": {"coordination": 6.8, "bond_A": 2.259, "bader_charge_e": 2.41}, "Hf": {"coordination": 6.9, "bond_A": 2.137, "bader_charge_e": 2.73}, "O": {"coordination": 3.4, "bond_A": 2.14, "bader_charge_e": -1.36}}}, "r²SCAN": {"a_b_c_A": [5.249, 5.039, 5.089]}, "PBEsol": {"a_b_c_A": [5.236, 5.023, 5.071]}, "LDA": {"a_b_c_A": [5.195, 4.982, 5.026]}, "gap_eV": {"r²SCAN+rVV10": 2.51, "r²SCAN": 2.45, "PBEsol": 2.23, "LDA": 2.3, "HSE06": 4.11}, "last_filled_and_first_empty_levels'_shifts_from_the_polar_phase_eV": {"HSE06": [-0.12, -0.03]}}, "tetragonal (P4₂/nmc)": {"search": "PET-MAD relaxed 51 starts, of which 50 kept this phase, and r²SCAN+rVV10 refined 5.", "r²SCAN+rVV10": {"a_b_c_A": [5.194, 5.073, 5.071], "volume_per_cation_site_A3": 33.4, "by_element": {"Ce": {"coordination": 7.7, "bond_A": 2.293, "bader_charge_e": 2.42}, "Hf": {"coordination": 6.6, "bond_A": 2.141, "bader_charge_e": 2.74}, "O": {"coordination": 3.3, "bond_A": 2.15, "bader_charge_e": -1.36}}, "rms_shift_from_the_pure_phase_A": 0.07, "share_of_Hf_and_Zr_with_eight_bonds_of_those_that_vacancies_allow": 1}, "r²SCAN": {"a_b_c_A": [5.22, 5.084, 5.083]}, "PBEsol": {"a_b_c_A": [5.183, 5.07, 5.068]}, "LDA": {"a_b_c_A": [5.116, 5.029, 5.026]}, "gap_eV": {"r²SCAN+rVV10": 2.67, "r²SCAN": 2.61, "PBEsol": 2.36, "LDA": 2.41, "HSE06": 4.18}, "last_filled_and_first_empty_levels'_shifts_from_the_polar_phase_eV": {"HSE06": [-0.19, -0.04]}}, "non-polar orthorhombic (Pbcn)": {"search": "PET-MAD relaxed 51 starts, of which 51 kept this phase, and r²SCAN+rVV10 refined 2.", "r²SCAN+rVV10": {"a_b_c_A": [5.698, 4.947, 5.216], "volume_per_cation_site_A3": 36.76, "by_element": {"Ce": {"coordination": 5.8, "bond_A": 2.23, "bader_charge_e": 2.44}, "Hf": {"coordination": 5.8, "bond_A": 2.083, "bader_charge_e": 2.74}, "O": {"coordination": 2.9, "bond_A": 2.089, "bader_charge_e": -1.36}}}, "r²SCAN": {"a_b_c_A": [5.737, 4.944, 5.24]}, "PBEsol": {"a_b_c_A": [5.703, 4.946, 5.214]}, "LDA": {"a_b_c_A": [5.607, 4.935, 5.151]}, "gap_eV": {"r²SCAN+rVV10": 2.55, "r²SCAN": 2.52, "PBEsol": 2.29, "LDA": 2.31, "HSE06": 4.24}, "last_filled_and_first_empty_levels'_shifts_from_the_polar_phase_eV": {"HSE06": [-0.35, -0.13]}}}, "r²SCAN+rVV10_structure_of_the_polar_phase": {"cell_A": [[10.504, 0.0, 0.0], [0.0, 10.096, 0.0], [0.0, 0.0, 10.142]], "fractional_positions": {"Ce": "0.0137 0.0039 0.0039; 0.7577 0.7450 0.0021", "Hf": "0.0179 0.0081 0.5006; 0.9851 0.2446 0.2525; 0.9844 0.2425 0.7509; 0.0163 0.5093 0.9987; 0.0174 0.5082 0.5002; 0.9861 0.7379 0.2549; 0.9851 0.7371 0.7440; 0.2378 0.0086 0.2539; 0.2351 0.0092 0.7474; 0.2662 0.2415 0.9989; 0.2659 0.2421 0.5004; 0.2343 0.5082 0.2493; 0.2338 0.5085 0.7508; 0.2691 0.7394 0.9996; 0.2682 0.7414 0.5003; 0.5150 0.0121 0.9973; 0.5165 0.0085 0.4997; 0.4830 0.2415 0.2502; 0.4831 0.2417 0.7480; 0.5132 0.5045 0.0002; 0.5164 0.5086 0.5002; 0.4836 0.7404 0.2499; 0.4834 0.7415 0.7482; 0.7330 0.0129 0.2516; 0.7337 0.0121 0.7441; 0.7641 0.2442 0.0000; 0.7678 0.2416 0.5002; 0.7335 0.5057 0.2532; 0.7336 0.5072 0.7486; 0.7660 0.7419 0.5005", "O": "0.1374 0.1481 0.1303; 0.1175 0.1448 0.3763; 0.1333 0.1448 0.6240; 0.1245 0.1516 0.8708; 0.0671 0.4117 0.1820; 0.1837 0.4096 0.4298; 0.0659 0.4113 0.6806; 0.1843 0.4119 0.9320; 0.1342 0.6457 0.1248; 0.1191 0.6439 0.3765; 0.1349 0.6436 0.6239; 0.1179 0.6448 0.8737; 0.0762 0.9063 0.1959; 0.1883 0.9124 0.4368; 0.0670 0.9108 0.6825; 0.1929 0.9072 0.9257; 0.3844 0.1051 0.1257; 0.3682 0.1064 0.3768; 0.3837 0.1055 0.6246; 0.3680 0.1039 0.8747; 0.3177 0.3409 0.1795; 0.4336 0.3404 0.4303; 0.3153 0.3400 0.6801; 0.4319 0.3390 0.9282; 0.3824 0.6042 0.1250; 0.3674 0.6054 0.3746; 0.3840 0.6050 0.6247; 0.3652 0.6052 0.8747; 0.3215 0.8413 0.1792; 0.4349 0.8407 0.4280; 0.3181 0.8395 0.6791; 0.4399 0.8373 0.9305; 0.6312 0.1438 0.1237; 0.6170 0.1447 0.3739; 0.6331 0.1456 0.6221; 0.6140 0.1505 0.8730; 0.5672 0.4054 0.1794; 0.6837 0.4097 0.4313; 0.5663 0.4088 0.6784; 0.6838 0.4117 0.9313; 0.6263 0.6351 0.1314; 0.6170 0.6451 0.3771; 0.6340 0.6446 0.6249; 0.6087 0.6353 0.8701; 0.5765 0.9020 0.1717; 0.6844 0.9111 0.4295; 0.5664 0.9104 0.6776; 0.6838 0.9248 0.9227; 0.8776 0.1141 0.1307; 0.8679 0.1054 0.3769; 0.8850 0.1062 0.6241; 0.8598 0.1140 0.8695; 0.8167 0.3420 0.1823; 0.9340 0.3407 0.4308; 0.8169 0.3398 0.6793; 0.9360 0.3372 0.9342; 0.8850 0.6033 0.1289; 0.8669 0.6057 0.3753; 0.8825 0.6045 0.6215; 0.8729 0.5941 0.8688; 0.8313 0.8512 0.1858; 0.9370 0.8364 0.4369; 0.8155 0.8394 0.6810; 0.9371 0.8304 0.9194"}}, "run_times": ["one phase's search with PET-MAD, and its r²SCAN+rVV10 relaxations in our DFT code, 10 runs (96 atoms): 152 to 626 s each on 8 vCPUs (AMD EPYC, Intel Xeon).", "tighter r²SCAN+rVV10 relaxations of the phases in our DFT code, 5 runs (96 atoms): 74 to 233 s each on 8 vCPUs (AMD EPYC, Intel Xeon).", "r²SCAN+rVV10 single points in our DFT code, with a search for lower electronic states and Bader charges (96 atoms): 1,982 s on 8 vCPUs (AMD EPYC).", "the phases, bands and saddle relaxed again in r²SCAN, in our DFT code, with steps from PET-MAD (96 atoms): 4,251 s on 8 vCPUs (Intel Xeon).", "tighter r²SCAN relaxations of the phases in our DFT code (96 atoms): 365 s on 8 vCPUs (Intel Xeon).", "r²SCAN single points in our DFT code, with a search for lower electronic states (96 atoms): 1,784 s on 8 vCPUs (Intel Xeon).", "the phases, bands and saddle relaxed again in PBEsol, in our DFT code, with steps from PET-MAD (96 atoms): 2,046 s on 8 vCPUs (Intel Xeon).", "tighter PBEsol relaxations of the phases in our DFT code (96 atoms): 221 s on 8 vCPUs (AMD EPYC).", "PBEsol single points in our DFT code, with a search for lower electronic states (96 atoms): 791 s on 8 vCPUs (Intel Xeon).", "the phases, bands and saddle relaxed again in LDA, in our DFT code, with steps from PET-MAD (96 atoms): 3,395 s on 8 vCPUs (Intel Xeon).", "tighter LDA relaxations of the phases in our DFT code (96 atoms): 329 s on 8 vCPUs (Intel Xeon).", "LDA single points in our DFT code, with a search for lower electronic states (96 atoms): 472 s on 8 vCPUs (AMD EPYC).", "HSE06 single points in our DFT code, with a search for lower electronic states (96 atoms): 8,117 s on 16 vCPUs (Intel Xeon).", "r²SCAN+rVV10 single points in our DFT code, with a search for lower electronic states (96 atoms): 160 s on 16 vCPUs (AMD EPYC).", "HSE06 single points in our DFT code, with a search for lower electronic states (96 atoms): 121 s on one H100."]}